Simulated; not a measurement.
{"formula": "SrFe3Ge2", "space_group": "P6_3/mmc", "property": "band gap", "method": {"name": "HSE06, without phonons or spin–orbit coupling", "program": "dft", "known_error": "In our tests HSE06 closed several narrow gaps, of up to 0.3 eV, and an optical one of 0.75 eV. A zero can also be false where the real crystal has a lower symmetry."}, "notes": ["The remaining notes are on the crystal's structure and ground state.", "r²SCAN puts the magnetic metals Cr, Fe and Co too low in energy beside many of their compounds, so one that has been made can seem unstable, most of all where that element is among its competing phases.", "r²SCAN can give a metal moments that are too large, or that the real one lacks, and can choose the wrong order."], "caution": "The crystal's structure or ground state is in some doubt; see the notes after the results.", "structure": {"cell": {"a": 4.072, "c": 14.808}, "sites": [["Sr", "2b", 0, 0, 0.25], ["Fe", "2a", 0, 0, 0], ["Fe", "4f", "1/3", "2/3", 0.0641], ["Ge", "4f", "1/3", "2/3", 0.6007]], "relaxed_in": "r²SCAN", "starting_structure": "a calculated one from the Alexandria database"}, "values": {"band_gap_eV": 0.0}, "ground_state": {"method": "r²SCAN", "program": "dft", "energy_above_hull_meV_per_atom": 61, "band_gap_eV": 0.0, "magnetic_order": "antiferromagnetic", "kind_of_order_is_decided_in_this_method": false}, "notes_on_the_results": {"notes": ["The remaining notes are on the crystal's structure and ground state.", "The magnetic order is undecided, since the lowest states are too close to rank with confidence."]}, "run_times": {"this_property": ["HSE06 single point with band energies (12 atoms, 98 k-points, bands at 8 k-points, spin-polarised): 2.4 min on 16 vCPUs (AMD EPYC).", "HSE06 single point (12 atoms, 98 k-points, spin-polarised): 65 s on 16 vCPUs (AMD EPYC).", "Together these used 56 vCPU-minutes."]}}